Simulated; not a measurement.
{"formula": "MnRuAs2", "space_group": "Pmn2_1", "property": "magnetic moments under pressure", "method": {"name": "r²SCAN, from cells of slightly less and more volume with the shape and atoms relaxed, at 0 K", "program": "dft", "known_error": "In our tests of r²SCAN on three strongly magnetic metals, the net moment's fall with pressure was within 12% of the measured one in two of them, but three times too small in YFe₂, and in 29 crystals whose d ln m/d ln V was 1 or more, another meta-GGA found no magnetic order in half, and typically differed by a factor of two in the rest."}, "notes": ["The remaining notes are on the crystal's structure and ground state.", "r²SCAN can give a metal moments that are too large, or that the real one lacks, and can choose the wrong order."], "values": {"log_moment_slope_with_log_volume": 0.99, "hydrostatic_bulk_modulus_GPa": 116}, "structure": {"cell": {"a": 3.698, "b": 5.541, "c": 6.134}, "sites": [["Mn", "2a", 0, 0.238, 0], ["Ru", "2a", 0, 0.7515, 0.1024], ["As", "2a", 0, 0.0651, 0.3881], ["As", "2a", 0, 0.544, 0.7154]], "relaxed_in": "r²SCAN", "starting_structure": "a calculated one, made by putting other elements into a structure from the Materials Project or the Crystallography Open Database and relaxing it with the learned potential PET-OMat"}, "ground_state": {"method": "r²SCAN", "program": "dft", "energy_above_hull_meV_per_atom": 54, "magnetic_order": "ferromagnetic"}, "notes_on_the_results": {"notes": ["With 2% less and more volume (steps of 0.02 in ln V), and the shape and atoms relaxed, in the same magnetic order, the pressure changes by +2.46 and −2.20 GPa, which is a bulk modulus of 116 GPa. Each 1% of volume changes a by 0.41%, b by 0.16% and c by 0.44%.", "The integral of the spin density's size, which is 1.06 μB per atom, changes by −2.00% when squeezed and by +1.95% when stretched, so d ln m/d ln V is 0.99. The net moment changes by −0.028 and +0.033 μB per formula unit."]}, "run_times": {"this_property": ["r²SCAN relaxation in a fixed cell, 8 runs (8 atoms, 700 k-points, spin-polarised): from 24 s (1 step) to 89 s (5 steps) on 16 vCPUs (AMD EPYC), summing to 6.9 min."]}}